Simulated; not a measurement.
{"material": "amorphous SiO₂/largely crystalline HfO₂ with an oxide layer of 50% Be and 50% Tm", "family": "dipole layers between amorphous silica and largely crystalline hafnia", "design": {"dopant": "Be", "codopant": "Tm", "share": 50}, "added_cations_1e14_per_cm2": {"Be": 3.63, "Tm": 3.63}, "method": "Learned potentials made this structure. NEP89 quenched the two films, and PET-MAD relaxed them, and then, with every mass set to 25 u, melted the middle of the stack at 5000 K, held it at 3200 K for 4.5 ps, cooled it to 1400 K in 9 ps and then to 100 K, and relaxed it. r²SCAN in our DFT code at 500 eV (PAW, Γ point, dipole correction) then relaxed it for up to 12 steps, towards 0.12 eV/Å. Atoms tagged 0 stayed where the potentials put them, and those tagged 2 moved as one body. The undoped stacks' and crystalline oxides' values were calculated beforehand in our DFT code, with the same PAW files. A threshold shift is the vacuum step of a blank, which is the same stack with a layer of HfO₂, less this stack's. The learned potential is poor for open 4f shells, so it melted Lu in place of Tm, and only the DFT relaxation tells the two apart. There Tm is trivalent, with its 4f electrons held in the core, so their levels are left out of the gap.", "check_against_measurements": "This method missed its check: for six elements, differences between mean shifts were 0.32 V off, where 0.25 was allowed and predicting no change gives 0.44. That supports a large change's direction, and not its size. The other quantities are unchecked. No measured shift was compared for Be. No measured shift was compared for Tm.", "limits": "There is no silicon channel, gate metal or fixed charge, and the layer was put at the interface by hand. The potentials have no explicit long-range electrostatics. PET-MAD's energies favour large dipoles more than r²SCAN's do, so it probably exaggerates differences between layers. The slab's free faces can set its gap. The melt's height is fixed by an assumed volume for each oxide, which the added thickness mostly repeats.", "note": "This is one small glass. Its step scatters from glass to glass by 0.6 to 1.2 V, depending on the layer, so only the mean of many is a prediction. A state's shares are as our DFT code divides it among the atoms, and another division would give other shares.", "caution": "Some of these results are doubtful; see the notes after them.", "zero_of_the_shifts": "The blank only adds HfO₂ to HfO₂, which should shift nothing, yet its vacuum step lies 0.26 ± 0.05 V from that of the stack with no layer, for an unknown cause. So the zero of these shifts is unsure by about that much, and those from the blank were mostly more negative than the measured ones. This layer's mean shift is negative from the blank and positive from the stack with no layer, so the calculation doesn't show which way it moves a threshold.", "threshold_shift_of_all_cells_V": {"mean": -0.06, "standard_error": 0.083, "cells": 127, "mean_from_the_stack_with_no_layer": 0.203}, "r2SCAN": {"vacuum_step_hafnia_less_silica_eV": -0.929, "slab_gap_eV": 4.021, "highest_filled_state_shares": {"O": 0.95, "Si": 0.0, "Hf": 0.05, "Tm": 0.0, "Be": 0.0}, "lowest_empty_state_shares": {"O": 0.48, "Si": 0.03, "Hf": 0.42, "Tm": 0.05, "Be": 0.03}, "threshold_shift_V": -0.591, "largest_force_left_eV_per_angstrom": 0.096, "dopants": {"Be": {"effective_coordination_number": 3.12, "oxygen_bond_angstrom": 1.556, "share_of_its_oxygens_on_Si": 0.8, "share_of_its_oxygens_on_Hf": 0.1}, "Tm": {"effective_coordination_number": 4.15, "oxygen_bond_angstrom": 2.165, "share_of_its_oxygens_on_Si": 0.53, "share_of_its_oxygens_on_Hf": 0.53}}, "Si_O_Si_bridges": 36, "oxygens_on_one_Si": 23, "O_O_bonds": 0}, "structure_from_the_learned_potentials": {"cell_angstrom": [10.5, 10.5, 29.0], "elements": "O Si O Si O O O Si O O Si Si O O Si Si O Si O Si O O O O O O Si O O Si Si O Si O O O O O O O O O Si O Si Si Si Si O O O O O O O O Si Si O O O O Si Si O O Si O O O O Si O O Hf O Hf O O O O O O O Hf Hf O Hf O O O O O O O O O O O Hf O Hf O O O Hf Hf O Hf O Hf O O O O Hf O O O O O Hf Hf Hf O Hf O Hf O O O O O Hf Hf O Hf Hf Hf O Hf O Hf O O O Tm Tm O Tm Be O Be O O O Be O Be O Tm O", "tags": "100110101110011100010110001110011100100000011001011110001000101100111110121121111111111222122111222222212111222122212121222111112221211222211122111111111111111111", "positions_angstrom": [[3.826, 2.036, 11.883], [8.084, 5.656, 6.886], [2.458, 1.23, 8.082], [10.442, 2.842, 11.299], [4.341, 6.387, 10.2], [4.621, 7.228, 5.791], [2.594, 3.232, 10.011], [8.967, 0.831, 7.47], [3.507, 6.953, 12.678], [6.344, 8.191, 10.931], [2.819, 3.286, 11.593], [7.81, 8.662, 7.087], [7.625, 8.585, 8.72], [8.0, 7.689, 13.089], [3.418, 4.118, 15.68], [6.288, 8.861, 9.549], [8.011, 5.58, 8.514], [2.859, 3.557, 6.053], [8.404, 7.239, 6.559], [4.922, 8.465, 14.931], [5.014, 1.647, 7.528], [0.018, 2.04, 17.476], [10.027, 4.821, 17.066], [6.356, 9.006, 6.455], [0.539, 3.223, 8.25], [4.599, 8.04, 8.254], [5.434, 2.098, 11.556], [8.315, 5.942, 11.123], [5.985, 6.007, 12.298], [5.016, 5.669, 6.205], [3.93, 6.607, 8.68], [5.956, 0.624, 12.013], [1.213, 7.389, 9.559], [3.721, 4.557, 11.949], [9.648, 1.973, 6.521], [4.716, 5.544, 7.783], [0.527, 1.386, 10.646], [10.43, 6.488, 9.238], [6.643, 5.344, 6.121], [5.637, 10.237, 9.044], [2.336, 6.854, 8.438], [2.965, 3.714, 7.664], [6.07, 1.26, 8.676], [7.92, 2.901, 14.966], [4.468, 5.968, 11.757], [10.417, 3.417, 6.732], [4.815, 8.59, 6.725], [7.677, 7.204, 14.611], [9.85, 0.458, 8.765], [9.828, 9.7, 11.329], [5.048, 9.322, 13.575], [1.299, 3.335, 12.145], [1.606, 7.141, 11.062], [3.967, 4.629, 5.458], [7.546, 1.38, 8.028], [0.984, 8.976, 9.33], [6.014, 0.116, 13.516], [3.644, 0.997, 6.94], [3.87, 9.921, 6.51], [9.304, 4.615, 6.501], [2.885, 5.215, 14.665], [1.226, 3.705, 5.749], [9.179, 5.52, 9.797], [0.208, 0.736, 16.456], [8.76, 9.914, 6.682], [3.258, 1.998, 5.693], [0.097, 10.322, 10.047], [1.298, 8.237, 16.202], [5.821, 2.176, 9.967], [8.633, 2.366, 19.798], [8.138, 5.644, 14.837], [2.073, 2.758, 8.617], [6.654, 7.88, 17.872], [3.302, 9.073, 21.72], [7.554, 1.112, 15.677], [1.549, 5.198, 19.418], [1.549, 7.959, 22.006], [1.726, 7.844, 19.921], [3.158, 10.171, 17.83], [7.048, 4.956, 18.252], [8.617, 10.311, 19.629], [8.24, 7.67, 19.842], [4.889, 9.526, 16.157], [6.196, 3.21, 12.366], [3.669, 0.958, 16.049], [3.096, 6.348, 19.518], [5.0, 7.73, 19.893], [10.3, 0.046, 23.108], [8.549, 4.144, 23.535], [5.048, 4.143, 23.542], [9.563, 0.559, 15.346], [8.551, 1.338, 23.484], [1.552, 9.398, 23.532], [3.291, 7.599, 17.922], [8.727, 8.066, 15.549], [1.525, 10.448, 19.619], [10.299, 9.074, 21.719], [8.548, 9.396, 23.534], [5.049, 6.586, 23.485], [3.301, 5.293, 23.111], [10.297, 1.296, 21.524], [3.302, 0.043, 23.111], [1.547, 6.588, 23.477], [7.418, 10.496, 17.431], [1.546, 1.339, 23.481], [3.33, 1.05, 19.405], [10.302, 1.032, 19.46], [5.202, 10.47, 19.346], [6.8, 0.044, 23.111], [3.302, 3.824, 21.72], [8.548, 2.708, 22.009], [1.535, 2.464, 19.677], [6.796, 3.825, 21.721], [3.301, 1.297, 21.529], [5.05, 9.395, 23.538], [0.964, 3.886, 18.157], [6.794, 6.547, 21.529], [10.36, 10.145, 17.678], [6.797, 9.075, 21.719], [3.913, 2.07, 17.675], [10.299, 6.546, 21.524], [8.548, 7.959, 22.008], [6.798, 5.293, 23.113], [1.498, 8.802, 18.216], [4.914, 4.363, 16.3], [8.518, 8.831, 18.21], [4.78, 5.223, 19.322], [6.628, 6.507, 19.442], [1.552, 4.146, 23.534], [3.301, 6.547, 21.527], [5.053, 1.338, 23.487], [5.177, 2.46, 19.832], [8.551, 6.585, 23.478], [5.328, 3.7, 18.15], [7.019, 1.167, 19.274], [10.301, 3.822, 21.719], [5.05, 7.957, 22.01], [1.551, 2.708, 22.007], [10.301, 5.294, 23.108], [6.119, 7.395, 15.051], [4.866, 8.888, 18.152], [7.554, 10.35, 13.977], [5.049, 2.707, 22.011], [6.798, 1.299, 21.527], [9.866, 4.073, 10.283], [3.316, 2.626, 15.081], [10.326, 6.78, 16.169], [7.864, 4.157, 12.922], [2.432, 4.236, 16.996], [8.065, 4.256, 16.538], [3.38, 6.469, 14.125], [1.686, 0.583, 15.839], [1.959, 8.28, 14.874], [5.575, 1.072, 14.81], [9.245, 2.711, 12.348], [10.152, 7.655, 18.007], [2.008, 7.525, 12.405], [6.878, 2.426, 17.511], [7.157, 6.969, 11.719], [3.472, 7.77, 14.973], [9.474, 9.314, 13.304], [1.148, 8.185, 13.574]]}, "structure_after_r2SCAN": {"cell_angstrom": [10.5, 10.5, 29.0], "elements": "O Si O Si O O O Si O O Si Si O O Si Si O Si O Si O O O O O O Si O O Si Si O Si O O O O O O O O O Si O Si Si Si Si O O O O O O O O Si Si O O O O Si Si O O Si O O O O Si O O Hf O Hf O O O O O O O Hf Hf O Hf O O O O O O O O O O O Hf O Hf O O O Hf Hf O Hf O Hf O O O O Hf O O O O O Hf Hf Hf O Hf O Hf O O O O O Hf Hf O Hf Hf Hf O Hf O Hf O O O Tm Tm O Tm Be O Be O O O Be O Be O Tm O", "tags": "100110101110011100010110001110011100100000011001011110001000101100111110121121111111111222122111222222212111222122212121222111112221211222211122111111111111111111", "positions_angstrom": [[3.852, 1.981, 11.86], [8.084, 5.656, 6.886], [2.458, 1.23, 8.082], [10.49, 2.822, 11.269], [4.377, 6.369, 10.182], [4.621, 7.228, 5.791], [2.606, 3.222, 10.007], [8.967, 0.831, 7.47], [3.566, 6.906, 12.631], [6.387, 8.184, 10.937], [2.857, 3.245, 11.584], [7.81, 8.662, 7.087], [7.625, 8.585, 8.72], [8.109, 7.64, 13.062], [3.649, 4.03, 15.606], [6.286, 8.854, 9.552], [8.011, 5.58, 8.514], [2.859, 3.557, 6.053], [8.404, 7.239, 6.559], [5.124, 8.392, 14.892], [5.014, 1.647, 7.528], [0.175, 2.001, 17.379], [10.304, 4.804, 16.982], [6.356, 9.006, 6.455], [0.539, 3.223, 8.25], [4.599, 8.04, 8.254], [5.464, 2.057, 11.55], [8.34, 5.924, 11.107], [6.038, 5.961, 12.279], [5.016, 5.669, 6.205], [3.93, 6.607, 8.68], [6.016, 0.578, 11.961], [1.215, 7.388, 9.555], [3.781, 4.507, 11.907], [9.648, 1.973, 6.521], [4.716, 5.544, 7.783], [0.599, 1.389, 10.589], [10.43, 6.488, 9.238], [6.643, 5.344, 6.121], [5.637, 10.237, 9.044], [2.336, 6.854, 8.438], [2.965, 3.714, 7.664], [6.07, 1.26, 8.676], [8.077, 2.83, 14.9], [4.529, 5.918, 11.722], [10.417, 3.417, 6.732], [4.815, 8.59, 6.725], [7.85, 7.136, 14.583], [9.85, 0.458, 8.765], [9.909, 9.716, 11.337], [5.259, 9.223, 13.524], [1.339, 3.294, 12.151], [1.617, 7.126, 11.052], [3.967, 4.629, 5.458], [7.546, 1.38, 8.028], [0.984, 8.976, 9.33], [6.174, 0.05, 13.45], [3.644, 0.997, 6.94], [3.87, 9.921, 6.51], [9.304, 4.615, 6.501], [3.11, 5.15, 14.618], [1.226, 3.705, 5.749], [9.193, 5.511, 9.786], [0.392, 0.68, 16.386], [8.76, 9.914, 6.682], [3.258, 1.998, 5.693], [0.132, 10.326, 10.028], [1.532, 8.22, 16.164], [5.835, 2.186, 9.963], [8.873, 2.29, 19.728], [8.339, 5.588, 14.809], [2.073, 2.758, 8.617], [6.89, 7.795, 17.81], [3.552, 8.981, 21.649], [7.715, 1.049, 15.624], [1.821, 5.113, 19.334], [1.799, 7.867, 21.935], [1.974, 7.758, 19.852], [3.391, 10.102, 17.774], [7.301, 4.871, 18.187], [8.852, 10.236, 19.565], [8.485, 7.588, 19.771], [5.126, 9.456, 16.106], [6.226, 3.14, 12.399], [3.865, 0.891, 15.982], [3.349, 6.281, 19.445], [5.246, 7.65, 19.825], [10.55, -0.046, 23.038], [8.798, 4.051, 23.464], [5.297, 4.051, 23.471], [9.738, 0.464, 15.278], [8.801, 1.245, 23.412], [1.802, 9.305, 23.461], [3.536, 7.534, 17.852], [8.911, 8.023, 15.482], [1.754, 10.371, 19.56], [10.549, 8.981, 21.648], [8.798, 9.303, 23.463], [5.299, 6.494, 23.414], [3.551, 5.201, 23.04], [10.546, 1.204, 21.453], [3.552, -0.05, 23.04], [1.796, 6.495, 23.406], [7.626, 10.415, 17.373], [1.795, 1.247, 23.41], [3.566, 0.981, 19.333], [10.534, 0.959, 19.394], [5.438, 10.395, 19.292], [7.05, -0.048, 23.04], [3.552, 3.731, 21.649], [8.798, 2.616, 21.938], [1.765, 2.384, 19.587], [7.046, 3.732, 21.65], [3.551, 1.204, 21.458], [5.3, 9.302, 23.467], [1.194, 3.822, 18.081], [7.044, 6.455, 21.458], [10.586, 10.095, 17.614], [7.047, 8.983, 21.648], [4.162, 1.991, 17.6], [10.549, 6.453, 21.453], [8.798, 7.867, 21.937], [7.048, 5.2, 23.042], [1.736, 8.739, 18.163], [5.14, 4.28, 16.23], [8.746, 8.752, 18.151], [5.028, 5.154, 19.228], [6.872, 6.425, 19.372], [1.802, 4.053, 23.463], [3.551, 6.454, 21.456], [5.303, 1.245, 23.416], [5.422, 2.391, 19.758], [8.801, 6.492, 23.407], [5.574, 3.626, 18.072], [7.256, 1.085, 19.213], [10.55, 3.729, 21.648], [5.299, 7.864, 21.939], [1.801, 2.615, 21.936], [10.55, 5.201, 23.037], [6.293, 7.295, 15.036], [5.108, 8.817, 18.1], [7.721, 10.318, 13.886], [5.298, 2.614, 21.94], [7.048, 1.206, 21.456], [9.91, 4.079, 10.287], [3.549, 2.545, 14.99], [10.564, 6.748, 16.055], [7.914, 4.106, 12.903], [2.657, 4.102, 16.915], [8.357, 4.143, 16.509], [3.534, 6.43, 14.084], [1.876, 0.54, 15.78], [2.16, 8.263, 14.83], [5.75, 0.995, 14.753], [9.28, 2.645, 12.289], [10.378, 7.598, 17.924], [2.08, 7.467, 12.386], [7.126, 2.348, 17.438], [7.205, 6.947, 11.713], [3.659, 7.73, 14.919], [9.62, 9.274, 13.323], [1.268, 8.104, 13.587]]}, "notes_on_the_results": {"known_limit": "Where our DFT code holds a lanthanide's 4f shell in the core, it uses pslibrary's PAW files with an added f projector. That projector was set by agreement with VASP, so a repeat in VASP isn't wholly independent. "}, "run_times": ["melt and quench of 2 cells with the learned potential PET-MAD, 64 runs (162 atoms): 2,083 to 5,245 s each on 4 vCPUs (AMD EPYC, Intel Xeon).", "r²SCAN relaxation in our DFT code, 128 runs (162 atoms): 116 to 1,040 s each on 16 vCPUs (AMD EPYC, Intel Xeon).", "HSE06 single point in our DFT code, 4 runs (162 atoms): 441 to 1,067 s each on 16 vCPUs (AMD EPYC, Intel Xeon)."]}